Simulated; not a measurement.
{"series": "Ions by the loss of Me from BiMeₙ, in the gas", "what_changes": "the number of Me ligands, n", "about": "These values are gathered from the members' own records, and the series may have further members that aren't given here. A pair of members is compared in the methods that have both. The methods disagree on it if two put it in opposite orders, each by more than any stated margin, and it's otherwise too close to tell if one is within that margin. Signs are counted likewise. A percentage is null where the mean size is within the margin. Agreement between methods doesn't show that they're right.", "quantities": [{"quantity": "the threshold at 0 K of dissociative attachment, with the electron on what is lost, in eV", "methods_and_checks": ["A threshold is the least energy that an electron has to bring for the parts at rest, with no barrier or resonance calculated, and a negative one means that the step gives out energy. Single points in PySCF, in a triple-zeta basis with diffuse functions (quadruple zeta for CCSD(T)), on ωB97X-D3(BJ) structures, with a shared spin–orbit shift and, unless the value is vertical, zero-point energy. A member may never have been made. Each ion has the lowest form that any start reached. Other isomers weren't searched for, and may lie lower. Thresholds of attachment aren't checked against measurements."], "members": [{"member": "e⁻ + BiMe → Bi + CH3⁻", "ωB97M-V": 1.77, "PBE0-D3(BJ)": 1.88, "r²SCAN-D4": 1.79, "B2GP-PLYP-D3(BJ)": 1.78, "CCSD(T)": 1.6}, {"member": "e⁻ + BiMe2 → BiMe + CH3⁻", "ωB97M-V": 1.76, "PBE0-D3(BJ)": 1.85, "r²SCAN-D4": 1.74, "B2GP-PLYP-D3(BJ)": 1.78, "CCSD(T)": 1.65}, {"member": "e⁻ + BiMe3 → BiMe2 + CH3⁻", "ωB97M-V": 2.12, "PBE0-D3(BJ)": 2.22, "r²SCAN-D4": 2.11, "B2GP-PLYP-D3(BJ)": 2.16, "CCSD(T)": 2.09}], "agreement": {"margin": 0.05, "all methods": {"on_each_member's_sign": {"agree": 3, "disagree": 0}, "on_each_pair's_order": {"agree": 2, "disagree": 0, "too_close_to_tell": 1}}, "PBE0-D3(BJ) against ωB97M-V": {"on_each_member's_sign": {"agree": 3, "disagree": 0}, "on_each_pair's_order": {"agree": 2, "disagree": 0, "too_close_to_tell": 1}, "mean_difference": 0.1, "mean_absolute_difference_as_percent_of_the_mean_size": 5.3, "mean_absolute_difference_in_changes_between_members_as_percent_of_their_mean_size": 5.6}, "r²SCAN-D4 against ωB97M-V": {"on_each_member's_sign": {"agree": 3, "disagree": 0}, "on_each_pair's_order": {"agree": 2, "disagree": 0, "too_close_to_tell": 1}, "mean_difference": -0.00333, "mean_absolute_difference_as_percent_of_the_mean_size": 0.9, "mean_absolute_difference_in_changes_between_members_as_percent_of_their_mean_size": 11.1}, "B2GP-PLYP-D3(BJ) against ωB97M-V": {"on_each_member's_sign": {"agree": 3, "disagree": 0}, "on_each_pair's_order": {"agree": 2, "disagree": 0, "too_close_to_tell": 1}, "mean_difference": 0.0233, "mean_absolute_difference_as_percent_of_the_mean_size": 1.2, "mean_absolute_difference_in_changes_between_members_as_percent_of_their_mean_size": 8.3}, "CCSD(T) against ωB97M-V": {"on_each_member's_sign": {"agree": 3, "disagree": 0}, "on_each_pair's_order": {"agree": 2, "disagree": 0, "too_close_to_tell": 1}, "mean_difference": -0.103, "mean_absolute_difference_as_percent_of_the_mean_size": 5.5, "mean_absolute_difference_in_changes_between_members_as_percent_of_their_mean_size": 38.9}}}, {"quantity": "the threshold at 0 K of dissociative ionisation, in eV", "methods_and_checks": ["A threshold is the least energy that an electron has to bring for the parts at rest, with no barrier or resonance calculated, and a negative one means that the step gives out energy. Single points in PySCF, in a triple-zeta basis with diffuse functions (quadruple zeta for CCSD(T)), on ωB97X-D3(BJ) structures, with a shared spin–orbit shift and, unless the value is vertical, zero-point energy. A member may never have been made. Each ion has the lowest form that any start reached. Other isomers weren't searched for, and may lie lower. The check that follows covers only the members that are marked as within it. On 16 measured thresholds of dissociative ionisation (of halomethanes, three hydrides and three carbonyls), ωB97M-V is off by a mean of 0.25 eV (2.1%), which passes the limit of 3% that was set beforehand, as do its trends."], "members": [{"member": "e⁻ + BiMe → Bi⁺ + CH3 + 2 e⁻", "note": "One determinant may give only part of the spin–orbit lowering of the free Bi⁺, so thresholds that produce it may be too high.", "ωB97M-V": 9.04, "PBE0-D3(BJ)": 9.16, "r²SCAN-D4": 9.14, "B2GP-PLYP-D3(BJ)": 8.97, "CCSD(T)": 8.96}, {"member": "e⁻ + BiMe2 → BiMe⁺ + CH3 + 2 e⁻", "ωB97M-V": 9.22, "PBE0-D3(BJ)": 9.27, "r²SCAN-D4": 9.21, "B2GP-PLYP-D3(BJ)": 9.15, "CCSD(T)": 9.16}, {"member": "e⁻ + BiMe3 → BiMe2⁺ + CH3 + 2 e⁻", "ωB97M-V": 9.31, "PBE0-D3(BJ)": 9.31, "r²SCAN-D4": 9.23, "B2GP-PLYP-D3(BJ)": 9.25, "CCSD(T)": 9.28}], "agreement": {"margin": 0.05, "all methods": {"on_each_member's_sign": {"agree": 3, "disagree": 0}, "on_each_pair's_order": {"agree": 2, "disagree": 0, "too_close_to_tell": 1}}, "PBE0-D3(BJ) against ωB97M-V": {"on_each_member's_sign": {"agree": 3, "disagree": 0}, "on_each_pair's_order": {"agree": 2, "disagree": 0, "too_close_to_tell": 1}, "mean_difference": 0.0567, "mean_absolute_difference_as_percent_of_the_mean_size": 0.6, "mean_absolute_difference_in_changes_between_members_as_percent_of_their_mean_size": 44.4}, "r²SCAN-D4 against ωB97M-V": {"on_each_member's_sign": {"agree": 3, "disagree": 0}, "on_each_pair's_order": {"agree": 2, "disagree": 0, "too_close_to_tell": 1}, "mean_difference": 0.00333, "mean_absolute_difference_as_percent_of_the_mean_size": 0.7, "mean_absolute_difference_in_changes_between_members_as_percent_of_their_mean_size": 66.7}, "B2GP-PLYP-D3(BJ) against ωB97M-V": {"on_each_member's_sign": {"agree": 3, "disagree": 0}, "on_each_pair's_order": {"agree": 3, "disagree": 0}, "mean_difference": -0.0667, "mean_absolute_difference_as_percent_of_the_mean_size": 0.7, "mean_absolute_difference_in_changes_between_members_as_percent_of_their_mean_size": 3.7}, "CCSD(T) against ωB97M-V": {"on_each_member's_sign": {"agree": 3, "disagree": 0}, "on_each_pair's_order": {"agree": 3, "disagree": 0}, "mean_difference": -0.0567, "mean_absolute_difference_as_percent_of_the_mean_size": 0.6, "mean_absolute_difference_in_changes_between_members_as_percent_of_their_mean_size": 18.5}}}, {"quantity": "the threshold at 0 K of dissociative attachment, with the electron on what remains, in eV", "methods_and_checks": ["A threshold is the least energy that an electron has to bring for the parts at rest, with no barrier or resonance calculated, and a negative one means that the step gives out energy. Single points in PySCF, in a triple-zeta basis with diffuse functions (quadruple zeta for CCSD(T)), on ωB97X-D3(BJ) structures, with a shared spin–orbit shift and, unless the value is vertical, zero-point energy. A member may never have been made. Each ion has the lowest form that any start reached. Other isomers weren't searched for, and may lie lower. Thresholds of attachment aren't checked against measurements."], "members": [{"member": "e⁻ + BiMe → Bi⁻ + CH3", "ωB97M-V": 0.68, "PBE0-D3(BJ)": 0.69, "r²SCAN-D4": 0.54, "B2GP-PLYP-D3(BJ)": 0.69, "CCSD(T)": 0.62}, {"member": "e⁻ + BiMe2 → BiMe⁻ + CH3", "ωB97M-V": 0.74, "PBE0-D3(BJ)": 0.76, "r²SCAN-D4": 0.62, "B2GP-PLYP-D3(BJ)": 0.73, "CCSD(T)": 0.67}, {"member": "e⁻ + BiMe3 → BiMe2⁻ + CH3", "ωB97M-V": 1.28, "PBE0-D3(BJ)": 1.3, "r²SCAN-D4": 1.17, "B2GP-PLYP-D3(BJ)": 1.26, "CCSD(T)": 1.21}], "agreement": {"margin": 0.05, "all methods": {"on_each_member's_sign": {"agree": 3, "disagree": 0}, "on_each_pair's_order": {"agree": 2, "disagree": 0, "too_close_to_tell": 1}}, "PBE0-D3(BJ) against ωB97M-V": {"on_each_member's_sign": {"agree": 3, "disagree": 0}, "on_each_pair's_order": {"agree": 3, "disagree": 0}, "mean_difference": 0.0167, "mean_absolute_difference_as_percent_of_the_mean_size": 1.9, "mean_absolute_difference_in_changes_between_members_as_percent_of_their_mean_size": 1.7}, "r²SCAN-D4 against ωB97M-V": {"on_each_member's_sign": {"agree": 3, "disagree": 0}, "on_each_pair's_order": {"agree": 3, "disagree": 0}, "mean_difference": -0.123, "mean_absolute_difference_as_percent_of_the_mean_size": 13.7, "mean_absolute_difference_in_changes_between_members_as_percent_of_their_mean_size": 5.0}, "B2GP-PLYP-D3(BJ) against ωB97M-V": {"on_each_member's_sign": {"agree": 3, "disagree": 0}, "on_each_pair's_order": {"agree": 2, "disagree": 0, "too_close_to_tell": 1}, "mean_difference": -0.00667, "mean_absolute_difference_as_percent_of_the_mean_size": 1.5, "mean_absolute_difference_in_changes_between_members_as_percent_of_their_mean_size": 5.0}, "CCSD(T) against ωB97M-V": {"on_each_member's_sign": {"agree": 3, "disagree": 0}, "on_each_pair's_order": {"agree": 2, "disagree": 0, "too_close_to_tell": 1}, "mean_difference": -0.0667, "mean_absolute_difference_as_percent_of_the_mean_size": 7.4, "mean_absolute_difference_in_changes_between_members_as_percent_of_their_mean_size": 1.7}}}]}